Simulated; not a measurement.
{"material": "amorphous Y₀.₇Zr₀.₃O₁.₆₅ on 4H-SiC", "family": "amorphous insulators on GaN and silicon carbide", "design": {"channel": "4H-SiC", "host": "Y", "guest": "Zr", "share": 0.3, "nitrogen": 0}, "what": "one periodic stack of amorphous Y₀.₇Zr₀.₃O₁.₆₅ and 4H-SiC(0001), with two interfaces", "formula": "Y24Zr10C120H24O68Si120", "method": "Quenched from the melt with the learned potential PET-MAD, and partly relaxed in r²SCAN with the channel's inner planes held. The barriers use this stack's line-up, HSE06 edges for the channel, and dielectric-dependent PBE0 edges for the vibrating glass. The channel is two mirrored halves, whose backs are capped with hydrogen and face each other across a gap.", "check_against_measurements": {"summary": "Barriers for holes were compared with 18 photoemission values from three groups, mostly of simple oxides on GaN. A change of insulator within one group's values was 0.63 eV off, against 1.03 eV for predicting no change, but among the metal oxides alone it was hardly better than predicting no change. Barriers for electrons failed the same check (1.6 eV off, no better than no change), and oxynitrides, the interface's own dipole and the other properties are unchecked.", "properties": {"barrier for holes": {"bar": "missed, with an error in a change of 0.63 eV, where 0.5 was allowed and predicting no change gives 1.03", "least_change_taken_as_resolved": "0.65 eV"}}, "failed": {"barrier for electrons": "an error in a change of 1.63 eV, against a bar of 0.50 and 1.60 for predicting no change"}}, "known_limit": "Against 12 measured cases on GaN and SiC, ten of this method's conduction edges were within about 0.8 eV, as often high as low. MgO's was about 3 eV too low, and that of an oxide of Al and Ti 1.5 eV too high. So a change in the barrier for electrons between insulators was no better than predicting none.", "caveats": ["By our own rule, a cell is partly crystallised if its cations' strongest Bragg peak is over half a perfect crystal's. Glassy ones have 0.15 to 0.4 of it, and some lie between.", "The hybrid's gaps of these glasses can miss those of real films by about 2 eV either way. Silica's is 9.9 eV against a measured 8.9 (Afanas'ev and Stesmans, 2000), and MgO's barriers on GaN are 2.3 eV for holes and 0.1 for electrons, against a measured 1.2 and 2.8 (Supardan and colleagues, 2019)."], "caution": "Some of these results are doubtful; see the notes after them.", "quench_ps": 13.8, "partly_crystallised": false, "strongest_bragg_peak_of_the_cations": 0.453, "barriers_ev": {"electrons": 0.094, "holes": 2.799}, "r2scan_gap_at_one_k_point_ev": 2.205, "largest_force_left_ev_angstrom": 0.085, "structure_from_learned_potential": {"lattice_angstrom": [[9.228, 5.328, 0.0], [-9.228, 5.328, 0.0], [0.0, 0.0, 44.675]], "sites_fractional": [["Si", 0.9999, 0.5051, 0.6142], ["Si", 0.1714, 0.8365, 0.6148], ["Si", 0.0032, 0.0045, 0.6136], ["Si", 0.1648, 0.3406, 0.6146], ["Si", 0.3315, 0.6682, 0.6132], ["Si", 0.3338, 0.1705, 0.6147], ["Si", 0.5016, 0.5034, 0.6138], ["Si", 0.6655, 0.8382, 0.6139], ["Si", 0.5045, 0.0123, 0.6137], ["Si", 0.6685, 0.343, 0.6139], ["Si", 0.8365, 0.6741, 0.6131], ["Si", 0.8331, 0.1738, 0.6139], ["C", 0.1669, 0.6692, 0.5993], ["C", 0.3347, 0.0045, 0.6], ["C", 0.1673, 0.1731, 0.6004], ["C", 0.3344, 0.5031, 0.5999], ["C", 0.499, 0.8387, 0.6002], ["C", 0.5005, 0.3371, 0.5996], ["C", 0.6673, 0.6715, 0.5999], ["C", 0.8344, 0.0049, 0.6003], ["C", 0.6695, 0.176, 0.5993], ["C", 0.835, 0.5064, 0.5995], ["C", 0.0043, 0.8385, 0.5997], ["C", 0.9997, 0.3382, 0.5997], ["Si", 0.1665, 0.6671, 0.5572], ["Si", 0.3334, 0.0006, 0.5576], ["Si", 0.1667, 0.168, 0.5576], ["Si", 0.3334, 0.5001, 0.5573], ["Si", 0.4996, 0.8342, 0.5575], ["Si", 0.5, 0.3337, 0.5574], ["Si", 0.6666, 0.6674, 0.5573], ["Si", 0.8336, 0.0009, 0.5575], ["Si", 0.6671, 0.1685, 0.5572], ["Si", 0.8336, 0.5009, 0.5572], ["Si", 0.001, 0.8342, 0.5573], ["Si", 0.9999, 0.334, 0.5574], ["C", 0.1667, 0.5, 0.5431], ["C", 0.3333, 0.8333, 0.5431], ["C", 0.1667, 1.0, 0.5431], ["C", 0.3333, 0.3333, 0.5431], ["C", 0.5, 0.6667, 0.5431], ["C", 0.5, 0.1667, 0.5431], ["C", 0.6667, 0.5, 0.5431], ["C", 0.8333, 0.8333, 0.5431], ["C", 0.6667, 1.0, 0.5431], ["C", 0.8333, 0.3333, 0.5431], ["C", 0.0, 0.6667, 0.5431], ["C", 0.0, 0.1667, 0.5431], ["Si", 0.1667, 0.5, 0.5007], ["Si", 0.3333, 0.8333, 0.5007], ["Si", 0.1667, 1.0, 0.5007], ["Si", 0.3333, 0.3333, 0.5007], ["Si", 0.5, 0.6667, 0.5007], ["Si", 0.5, 0.1667, 0.5007], ["Si", 0.6667, 0.5, 0.5007], ["Si", 0.8333, 0.8333, 0.5007], ["Si", 0.6667, 1.0, 0.5007], ["Si", 0.8333, 0.3333, 0.5007], ["Si", 0.0, 0.6667, 0.5007], ["Si", 0.0, 0.1667, 0.5007], ["C", 0.1667, 0.6667, 0.4866], ["C", 0.3333, 0.0, 0.4866], ["C", 0.1667, 0.1667, 0.4866], ["C", 0.3333, 0.5, 0.4866], ["C", 0.5, 0.8333, 0.4866], ["C", 0.5, 0.3333, 0.4866], ["C", 0.6667, 0.6667, 0.4866], ["C", 0.8333, 0.0, 0.4866], ["C", 0.6667, 0.1667, 0.4866], ["C", 0.8333, 0.5, 0.4866], ["C", 0.0, 0.8333, 0.4866], ["C", 0.0, 0.3333, 0.4866], ["Si", 0.1667, 0.6667, 0.4443], ["Si", 0.3333, 0.0, 0.4443], ["Si", 0.1667, 0.1667, 0.4443], ["Si", 0.3333, 0.5, 0.4443], ["Si", 0.5, 0.8333, 0.4443], ["Si", 0.5, 0.3333, 0.4443], ["Si", 0.6667, 0.6667, 0.4443], ["Si", 0.8333, 0.0, 0.4443], ["Si", 0.6667, 0.1667, 0.4443], ["Si", 0.8333, 0.5, 0.4443], ["Si", 0.0, 0.8333, 0.4443], ["Si", 0.0, 0.3333, 0.4443], ["C", 1.0, 0.5, 0.4304], ["C", 0.1667, 0.8333, 0.4304], ["C", 0.0, 0.0, 0.4304], ["C", 0.1667, 0.3333, 0.4304], ["C", 0.3333, 0.6667, 0.4304], ["C", 0.3333, 0.1667, 0.4304], ["C", 0.5, 0.5, 0.4304], ["C", 0.6667, 0.8333, 0.4304], ["C", 0.5, 1.0, 0.4304], ["C", 0.6667, 0.3333, 0.4304], ["C", 0.8333, 0.6667, 0.4304], ["C", 0.8333, 0.1667, 0.4304], ["Si", 1.0, 0.5, 0.388], ["Si", 0.1667, 0.8333, 0.388], ["Si", 0.0, 0.0, 0.388], ["Si", 0.1667, 0.3333, 0.388], ["Si", 0.3333, 0.6667, 0.388], ["Si", 0.3333, 0.1667, 0.388], ["Si", 0.5, 0.5, 0.388], ["Si", 0.6667, 0.8333, 0.388], ["Si", 0.5, 1.0, 0.388], ["Si", 0.6667, 0.3333, 0.388], ["Si", 0.8333, 0.6667, 0.388], ["Si", 0.8333, 0.1667, 0.388], ["C", 0.1667, 0.6667, 0.3739], ["C", 0.3333, 0.0, 0.3739], ["C", 0.1667, 0.1667, 0.3739], ["C", 0.3333, 0.5, 0.3739], ["C", 0.5, 0.8333, 0.3739], ["C", 0.5, 0.3333, 0.3739], ["C", 0.6667, 0.6667, 0.3739], ["C", 0.8333, 0.0, 0.3739], ["C", 0.6667, 0.1667, 0.3739], ["C", 0.8333, 0.5, 0.3739], ["C", 0.0, 0.8333, 0.3739], ["C", 0.0, 0.3333, 0.3739], ["H", 0.1667, 0.6667, 0.3499], ["H", 0.3333, 0.0, 0.3499], ["H", 0.1667, 0.1667, 0.3499], ["H", 0.3333, 0.5, 0.3499], ["H", 0.5, 0.8333, 0.3499], ["H", 0.5, 0.3333, 0.3499], ["H", 0.6667, 0.6667, 0.3499], ["H", 0.8333, 0.0, 0.3499], ["H", 0.6667, 0.1667, 0.3499], ["H", 0.8333, 0.5, 0.3499], ["H", 0.0, 0.8333, 0.3499], ["H", 0.0, 0.3333, 0.3499], ["Si", 0.998, 0.4972, 0.0003], ["Si", 0.1629, 0.8252, 0.0004], ["Si", 0.0039, 0.997, 0.9997], ["Si", 0.1628, 0.3303, 0.0008], ["Si", 0.3384, 0.6702, 0.9999], ["Si", 0.3336, 0.1714, 0.9999], ["Si", 0.4975, 0.5001, 0.0003], ["Si", 0.6671, 0.8374, 0.9991], ["Si", 0.4974, 0.0028, 0.0005], ["Si", 0.6647, 0.3359, 0.9999], ["Si", 0.8317, 0.6659, 0.9986], ["Si", 0.8322, 0.1689, 0.0001], ["C", 0.1675, 0.6631, 0.0142], ["C", 0.3289, 0.0001, 0.0133], ["C", 0.1662, 0.1659, 0.0144], ["C", 0.3312, 0.4993, 0.0138], ["C", 0.502, 0.8373, 0.0142], ["C", 0.4988, 0.3351, 0.0143], ["C", 0.6648, 0.6684, 0.0131], ["C", 0.8359, 0.0014, 0.0128], ["C", 0.6656, 0.1683, 0.014], ["C", 0.833, 0.5009, 0.0139], ["C", 0.9987, 0.8301, 0.0139], ["C", 0.9984, 0.3321, 0.0146], ["Si", 0.1668, 0.6659, 0.0564], ["Si", 0.3324, 0.0002, 0.0561], ["Si", 0.1666, 0.1663, 0.0565], ["Si", 0.3329, 0.4999, 0.0563], ["Si", 0.5006, 0.834, 0.0563], ["Si", 0.4998, 0.3337, 0.0565], ["Si", 0.6664, 0.6671, 0.0559], ["Si", 0.8338, 0.0001, 0.0559], ["Si", 0.6667, 0.1671, 0.0563], ["Si", 0.8333, 0.5004, 0.0561], ["Si", 0.9996, 0.8326, 0.0562], ["Si", 0.9996, 0.3331, 0.0566], ["C", 0.1667, 0.5, 0.0703], ["C", 0.3333, 0.8333, 0.0703], ["C", 0.1667, 1.0, 0.0703], ["C", 0.3333, 0.3333, 0.0703], ["C", 0.5, 0.6667, 0.0703], ["C", 0.5, 0.1667, 0.0703], ["C", 0.6667, 0.5, 0.0703], ["C", 0.8333, 0.8333, 0.0703], ["C", 0.6667, 1.0, 0.0703], ["C", 0.8333, 0.3333, 0.0703], ["C", 0.0, 0.6667, 0.0703], ["C", 0.0, 0.1667, 0.0703], ["Si", 0.1667, 0.5, 0.1127], ["Si", 0.3333, 0.8333, 0.1127], ["Si", 0.1667, 1.0, 0.1127], ["Si", 0.3333, 0.3333, 0.1127], ["Si", 0.5, 0.6667, 0.1127], ["Si", 0.5, 0.1667, 0.1127], ["Si", 0.6667, 0.5, 0.1127], ["Si", 0.8333, 0.8333, 0.1127], ["Si", 0.6667, 1.0, 0.1127], ["Si", 0.8333, 0.3333, 0.1127], ["Si", 0.0, 0.6667, 0.1127], ["Si", 0.0, 0.1667, 0.1127], ["C", 0.1667, 0.6667, 0.1268], ["C", 0.3333, 0.0, 0.1268], ["C", 0.1667, 0.1667, 0.1268], ["C", 0.3333, 0.5, 0.1268], ["C", 0.5, 0.8333, 0.1268], ["C", 0.5, 0.3333, 0.1268], ["C", 0.6667, 0.6667, 0.1268], ["C", 0.8333, 0.0, 0.1268], ["C", 0.6667, 0.1667, 0.1268], ["C", 0.8333, 0.5, 0.1268], ["C", 0.0, 0.8333, 0.1268], ["C", 0.0, 0.3333, 0.1268], ["Si", 0.1667, 0.6667, 0.1691], ["Si", 0.3333, 0.0, 0.1691], ["Si", 0.1667, 0.1667, 0.1691], ["Si", 0.3333, 0.5, 0.1691], ["Si", 0.5, 0.8333, 0.1691], ["Si", 0.5, 0.3333, 0.1691], ["Si", 0.6667, 0.6667, 0.1691], ["Si", 0.8333, 0.0, 0.1691], ["Si", 0.6667, 0.1667, 0.1691], ["Si", 0.8333, 0.5, 0.1691], ["Si", 0.0, 0.8333, 0.1691], ["Si", 0.0, 0.3333, 0.1691], ["C", 1.0, 0.5, 0.183], ["C", 0.1667, 0.8333, 0.183], ["C", 0.0, 0.0, 0.183], ["C", 0.1667, 0.3333, 0.183], ["C", 0.3333, 0.6667, 0.183], ["C", 0.3333, 0.1667, 0.183], ["C", 0.5, 0.5, 0.183], ["C", 0.6667, 0.8333, 0.183], ["C", 0.5, 1.0, 0.183], ["C", 0.6667, 0.3333, 0.183], ["C", 0.8333, 0.6667, 0.183], ["C", 0.8333, 0.1667, 0.183], ["Si", 1.0, 0.5, 0.2254], ["Si", 0.1667, 0.8333, 0.2254], ["Si", 0.0, 0.0, 0.2254], ["Si", 0.1667, 0.3333, 0.2254], ["Si", 0.3333, 0.6667, 0.2254], ["Si", 0.3333, 0.1667, 0.2254], ["Si", 0.5, 0.5, 0.2254], ["Si", 0.6667, 0.8333, 0.2254], ["Si", 0.5, 1.0, 0.2254], ["Si", 0.6667, 0.3333, 0.2254], ["Si", 0.8333, 0.6667, 0.2254], ["Si", 0.8333, 0.1667, 0.2254], ["C", 0.1667, 0.6667, 0.2396], ["C", 0.3333, 0.0, 0.2396], ["C", 0.1667, 0.1667, 0.2396], ["C", 0.3333, 0.5, 0.2396], ["C", 0.5, 0.8333, 0.2396], ["C", 0.5, 0.3333, 0.2396], ["C", 0.6667, 0.6667, 0.2396], ["C", 0.8333, 0.0, 0.2396], ["C", 0.6667, 0.1667, 0.2396], ["C", 0.8333, 0.5, 0.2396], ["C", 0.0, 0.8333, 0.2396], ["C", 0.0, 0.3333, 0.2396], ["H", 0.1667, 0.6667, 0.2635], ["H", 0.3333, 0.0, 0.2635], ["H", 0.1667, 0.1667, 0.2635], ["H", 0.3333, 0.5, 0.2635], ["H", 0.5, 0.8333, 0.2635], ["H", 0.5, 0.3333, 0.2635], ["H", 0.6667, 0.6667, 0.2635], ["H", 0.8333, 0.0, 0.2635], ["H", 0.6667, 0.1667, 0.2635], ["H", 0.8333, 0.5, 0.2635], ["H", 0.0, 0.8333, 0.2635], ["H", 0.0, 0.3333, 0.2635], ["Zr", 0.1281, 0.0504, 0.7464], ["O", 0.2904, 0.1919, 0.7204], ["Y", 0.332, 0.8948, 0.7427], ["O", 0.5767, 0.7711, 0.9057], ["O", 0.6847, 0.3838, 0.7112], ["O", 0.6858, 0.3334, 0.8892], ["Y", 0.8393, 0.0124, 0.6775], ["O", 0.209, 0.4409, 0.9108], ["O", 0.5017, 0.026, 0.7132], ["O", 0.7752, 0.6673, 0.8879], ["Y", 0.5042, 0.3355, 0.7435], ["Zr", 0.6755, 0.1684, 0.8644], ["O", 0.8365, 0.5524, 0.8368], ["O", 0.8357, 0.1776, 0.9631], ["Y", 0.6627, 0.6533, 0.9321], ["Y", 0.0287, 0.8466, 0.6814], ["O", 0.8378, 0.6788, 0.65], ["O", 0.1575, 0.8045, 0.9638], ["O", 0.6152, 0.8229, 0.7111], ["Zr", 0.1523, 0.5305, 0.6817], ["O", 0.4624, 0.448, 0.8983], ["Y", 0.7136, 0.8485, 0.8668], ["O", 0.6598, 0.3402, 0.9638], ["Y", 0.8452, 0.7314, 0.803], ["O", 0.7244, 0.4636, 0.7728], ["O", 0.6745, 0.3619, 0.6511], ["Y", 0.9608, 0.1209, 0.8078], ["O", 0.0205, 0.9957, 0.9628], ["O", 0.1161, 0.2097, 0.7716], ["O", 0.995, 0.4859, 0.9636], ["Y", 0.7572, 0.9513, 0.7474], ["O", 0.9225, 0.9313, 0.7767], ["O", 0.211, 0.4197, 0.7114], ["O", 0.9791, 0.5342, 0.9036], ["O", 0.5544, 0.9499, 0.8571], ["O", 0.3339, 0.0904, 0.772], ["O", 0.1906, 0.1587, 0.9101], ["Zr", 0.1509, 0.6302, 0.8018], ["O", 0.1023, 0.8615, 0.8919], ["O", 0.8271, 0.1763, 0.6508], ["Y", 0.4361, 0.622, 0.7332], ["O", 0.3473, 0.8592, 0.9127], ["O", 0.3225, 0.6593, 0.6503], ["O", 0.6594, 0.8449, 0.6506], ["O", 0.331, 0.1745, 0.6507], ["O", 0.5223, 0.0338, 0.6501], ["Y", 0.1751, 0.6167, 0.9337], ["O", 0.9068, 0.0049, 0.8929], ["O", 0.5823, 0.2443, 0.8314], ["O", 0.5077, 0.4873, 0.709], ["O", 0.0127, 0.44, 0.784], ["Zr", 0.9571, 0.6549, 0.8744], ["O", 0.0039, 0.5065, 0.6507], ["Y", 0.3522, 0.1984, 0.815], ["Zr", 0.0862, 0.0303, 0.8703], ["O", 0.3334, 0.1849, 0.9626], ["O", 0.1572, 0.3166, 0.9638], ["O", 0.7, 0.1007, 0.9096], ["Y", 0.0107, 0.3106, 0.7412], ["O", 0.8352, 0.6804, 0.7069], ["O", 0.8255, 0.1523, 0.7134], ["Y", 0.2328, 0.9833, 0.9353], ["O", 0.6656, 0.8456, 0.9616], ["Y", 0.7989, 0.3383, 0.9322], ["Zr", 0.5519, 0.9148, 0.9312], ["Zr", 0.6807, 0.5276, 0.6799], ["O", 0.6052, 0.75, 0.7733], ["O", 0.325, 0.7145, 0.775], ["O", 0.2819, 0.0486, 0.8513], ["O", 0.5068, 0.4997, 0.6509], ["Y", 0.2743, 0.4247, 0.8644], ["O", 0.8222, 0.6662, 0.9626], ["O", 0.2974, 0.5813, 0.8299], ["O", 0.1336, 0.7013, 0.845], ["O", 0.9293, 0.9122, 0.8385], ["O", 0.4218, 0.4578, 0.771], ["O", 0.0329, 0.7125, 0.7839], ["O", 0.4299, 0.4157, 0.8327], ["Y", 0.3223, 0.8782, 0.8644], ["O", 0.0018, 0.486, 0.7155], ["O", 0.3008, 0.709, 0.7094], ["O", 0.8118, 0.1493, 0.7772], ["Y", 0.6768, 0.2046, 0.6853], ["O", 0.0031, 0.9995, 0.6508], ["Zr", 0.4679, 0.6011, 0.8035], ["Y", 0.97, 0.1236, 0.9346], ["Y", 0.3127, 0.3214, 0.6801], ["O", 0.3551, 0.6812, 0.9634], ["O", 0.1743, 0.8304, 0.6512], ["Y", 0.6193, 0.462, 0.8606], ["O", 0.486, 0.4943, 0.9628], ["O", 0.4904, 0.0048, 0.9639], ["O", 0.6438, 0.6794, 0.8317], ["O", 0.8453, 0.2228, 0.8397], ["O", 0.1252, 0.8619, 0.7282], ["O", 0.1637, 0.3586, 0.6517], ["Y", 0.9091, 0.5897, 0.7401], ["Y", 0.4733, 0.8486, 0.6776], ["O", 0.9699, 0.003, 0.7158], ["Zr", 0.3237, 0.3542, 0.9333], ["Y", 0.7832, 0.3284, 0.8003], ["O", 0.1446, 0.2092, 0.843]]}, "structure_after_r2scan": {"lattice_angstrom": [[9.228, 5.328, 0.0], [-9.228, 5.328, 0.0], [0.0, 0.0, 44.675]], "sites_fractional": [["Si", 0.9995, 0.502, 0.6138], ["Si", 0.1703, 0.8333, 0.6143], ["Si", 0.0027, 0.0008, 0.6135], ["Si", 0.1644, 0.3368, 0.6141], ["Si", 0.33, 0.6644, 0.6128], ["Si", 0.3335, 0.1669, 0.6141], ["Si", 0.5006, 0.4997, 0.6136], ["Si", 0.6642, 0.8344, 0.6136], ["Si", 0.5029, 0.0077, 0.6135], ["Si", 0.6675, 0.3387, 0.6134], ["Si", 0.8347, 0.6701, 0.6128], ["Si", 0.8325, 0.17, 0.6137], ["C", 0.166, 0.6665, 0.5991], ["C", 0.3341, 0.0013, 0.5997], ["C", 0.1666, 0.1697, 0.6002], ["C", 0.3338, 0.5001, 0.5997], ["C", 0.4979, 0.8351, 0.6001], ["C", 0.5, 0.3341, 0.5993], ["C", 0.6662, 0.6684, 0.5998], ["C", 0.8338, 0.0016, 0.6003], ["C", 0.6685, 0.1721, 0.5994], ["C", 0.8342, 0.5032, 0.5995], ["C", 0.0029, 0.8351, 0.5997], ["C", 0.9989, 0.3351, 0.5997], ["Si", 0.1664, 0.6666, 0.5571], ["Si", 0.3334, 0.0, 0.5574], ["Si", 0.1665, 0.1673, 0.5575], ["Si", 0.3334, 0.4996, 0.5572], ["Si", 0.4992, 0.8335, 0.5574], ["Si", 0.4999, 0.3331, 0.5572], ["Si", 0.6663, 0.6668, 0.5573], ["Si", 0.8335, 0.0002, 0.5575], ["Si", 0.6669, 0.1679, 0.5571], ["Si", 0.8336, 0.5003, 0.5572], ["Si", 0.0007, 0.8335, 0.5573], ["Si", 0.9997, 0.3334, 0.5573], ["C", 0.1667, 0.5, 0.5431], ["C", 0.3333, 0.8333, 0.5431], ["C", 0.1667, 1.0, 0.5431], ["C", 0.3333, 0.3333, 0.5431], ["C", 0.5, 0.6667, 0.5431], ["C", 0.5, 0.1667, 0.5431], ["C", 0.6667, 0.5, 0.5431], ["C", 0.8333, 0.8333, 0.5431], ["C", 0.6667, 1.0, 0.5431], ["C", 0.8333, 0.3333, 0.5431], ["C", 0.0, 0.6667, 0.5431], ["C", 0.0, 0.1667, 0.5431], ["Si", 0.1667, 0.5, 0.5007], ["Si", 0.3333, 0.8333, 0.5007], ["Si", 0.1667, 1.0, 0.5007], ["Si", 0.3333, 0.3333, 0.5007], ["Si", 0.5, 0.6667, 0.5007], ["Si", 0.5, 0.1667, 0.5007], ["Si", 0.6667, 0.5, 0.5007], ["Si", 0.8333, 0.8333, 0.5007], ["Si", 0.6667, 1.0, 0.5007], ["Si", 0.8333, 0.3333, 0.5007], ["Si", 0.0, 0.6667, 0.5007], ["Si", 0.0, 0.1667, 0.5007], ["C", 0.1667, 0.6667, 0.4866], ["C", 0.3333, 0.0, 0.4866], ["C", 0.1667, 0.1667, 0.4866], ["C", 0.3333, 0.5, 0.4866], ["C", 0.5, 0.8333, 0.4866], ["C", 0.5, 0.3333, 0.4866], ["C", 0.6667, 0.6667, 0.4866], ["C", 0.8333, 0.0, 0.4866], ["C", 0.6667, 0.1667, 0.4866], ["C", 0.8333, 0.5, 0.4866], ["C", 0.0, 0.8333, 0.4866], ["C", 0.0, 0.3333, 0.4866], ["Si", 0.1667, 0.6667, 0.4443], ["Si", 0.3333, 0.0, 0.4443], ["Si", 0.1667, 0.1667, 0.4443], ["Si", 0.3333, 0.5, 0.4443], ["Si", 0.5, 0.8333, 0.4443], ["Si", 0.5, 0.3333, 0.4443], ["Si", 0.6667, 0.6667, 0.4443], ["Si", 0.8333, 0.0, 0.4443], ["Si", 0.6667, 0.1667, 0.4443], ["Si", 0.8333, 0.5, 0.4443], ["Si", 0.0, 0.8333, 0.4443], ["Si", 0.0, 0.3333, 0.4443], ["C", 1.0, 0.5, 0.4304], ["C", 0.1667, 0.8333, 0.4304], ["C", 0.0, 0.0, 0.4304], ["C", 0.1667, 0.3333, 0.4304], ["C", 0.3333, 0.6667, 0.4304], ["C", 0.3333, 0.1667, 0.4304], ["C", 0.5, 0.5, 0.4304], ["C", 0.6667, 0.8333, 0.4304], ["C", 0.5, 1.0, 0.4304], ["C", 0.6667, 0.3333, 0.4304], ["C", 0.8333, 0.6667, 0.4304], ["C", 0.8333, 0.1667, 0.4304], ["Si", 1.0, 0.5, 0.388], ["Si", 0.1667, 0.8333, 0.388], ["Si", 0.0, 0.0, 0.388], ["Si", 0.1667, 0.3333, 0.388], ["Si", 0.3333, 0.6667, 0.388], ["Si", 0.3333, 0.1667, 0.388], ["Si", 0.5, 0.5, 0.388], ["Si", 0.6667, 0.8333, 0.388], ["Si", 0.5, 1.0, 0.388], ["Si", 0.6667, 0.3333, 0.388], ["Si", 0.8333, 0.6667, 0.388], ["Si", 0.8333, 0.1667, 0.388], ["C", 0.1667, 0.6667, 0.3739], ["C", 0.3333, 0.0, 0.3739], ["C", 0.1667, 0.1667, 0.3739], ["C", 0.3333, 0.5, 0.3739], ["C", 0.5, 0.8333, 0.3739], ["C", 0.5, 0.3333, 0.3739], ["C", 0.6667, 0.6667, 0.3739], ["C", 0.8333, 0.0, 0.3739], ["C", 0.6667, 0.1667, 0.3739], ["C", 0.8333, 0.5, 0.3739], ["C", 0.0, 0.8333, 0.3739], ["C", 0.0, 0.3333, 0.3739], ["H", 0.1667, 0.6667, 0.3499], ["H", 0.3333, 0.0, 0.3499], ["H", 0.1667, 0.1667, 0.3499], ["H", 0.3333, 0.5, 0.3499], ["H", 0.5, 0.8333, 0.3499], ["H", 0.5, 0.3333, 0.3499], ["H", 0.6667, 0.6667, 0.3499], ["H", 0.8333, 0.0, 0.3499], ["H", 0.6667, 0.1667, 0.3499], ["H", 0.8333, 0.5, 0.3499], ["H", 0.0, 0.8333, 0.3499], ["H", 0.0, 0.3333, 0.3499], ["Si", 0.9976, 0.4948, 0.0002], ["Si", 0.1625, 0.8229, 0.0002], ["Si", 0.0039, 0.9948, 0.9999], ["Si", 0.1627, 0.3278, 0.0005], ["Si", 0.3388, 0.6681, 0.9995], ["Si", 0.3334, 0.1682, 0.9998], ["Si", 0.4972, 0.4969, 0.0002], ["Si", 0.6677, 0.8338, 0.9994], ["Si", 0.4979, 0.0005, 0.9997], ["Si", 0.6652, 0.3338, 0.9996], ["Si", 0.8325, 0.6637, 0.9988], ["Si", 0.833, 0.1661, 0.9999], ["C", 0.1677, 0.6612, 0.0139], ["C", 0.3296, 0.9977, 0.0129], ["C", 0.1665, 0.1642, 0.0143], ["C", 0.3313, 0.4974, 0.0134], ["C", 0.5022, 0.8353, 0.0138], ["C", 0.4992, 0.3325, 0.0141], ["C", 0.6648, 0.6652, 0.0131], ["C", 0.8358, 0.9989, 0.0129], ["C", 0.6657, 0.166, 0.0135], ["C", 0.8331, 0.4987, 0.0138], ["C", 0.9991, 0.8283, 0.014], ["C", 0.9987, 0.3302, 0.0144], ["Si", 0.1667, 0.6654, 0.0562], ["Si", 0.3323, 0.9996, 0.0559], ["Si", 0.1666, 0.1661, 0.0564], ["Si", 0.3327, 0.4995, 0.0561], ["Si", 0.5005, 0.8338, 0.0562], ["Si", 0.4998, 0.3331, 0.0563], ["Si", 0.6662, 0.6663, 0.0559], ["Si", 0.8338, 0.9997, 0.0559], ["Si", 0.6666, 0.1666, 0.056], ["Si", 0.8333, 0.4999, 0.0561], ["Si", 0.9997, 0.8322, 0.0562], ["Si", 0.9997, 0.3327, 0.0565], ["C", 0.1667, 0.5, 0.0703], ["C", 0.3333, 0.8333, 0.0703], ["C", 0.1667, 1.0, 0.0703], ["C", 0.3333, 0.3333, 0.0703], ["C", 0.5, 0.6667, 0.0703], ["C", 0.5, 0.1667, 0.0703], ["C", 0.6667, 0.5, 0.0703], ["C", 0.8333, 0.8333, 0.0703], ["C", 0.6667, 1.0, 0.0703], ["C", 0.8333, 0.3333, 0.0703], ["C", 0.0, 0.6667, 0.0703], ["C", 0.0, 0.1667, 0.0703], ["Si", 0.1667, 0.5, 0.1127], ["Si", 0.3333, 0.8333, 0.1127], ["Si", 0.1667, 1.0, 0.1127], ["Si", 0.3333, 0.3333, 0.1127], ["Si", 0.5, 0.6667, 0.1127], ["Si", 0.5, 0.1667, 0.1127], ["Si", 0.6667, 0.5, 0.1127], ["Si", 0.8333, 0.8333, 0.1127], ["Si", 0.6667, 1.0, 0.1127], ["Si", 0.8333, 0.3333, 0.1127], ["Si", 0.0, 0.6667, 0.1127], ["Si", 0.0, 0.1667, 0.1127], ["C", 0.1667, 0.6667, 0.1268], ["C", 0.3333, 0.0, 0.1268], ["C", 0.1667, 0.1667, 0.1268], ["C", 0.3333, 0.5, 0.1268], ["C", 0.5, 0.8333, 0.1268], ["C", 0.5, 0.3333, 0.1268], ["C", 0.6667, 0.6667, 0.1268], ["C", 0.8333, 0.0, 0.1268], ["C", 0.6667, 0.1667, 0.1268], ["C", 0.8333, 0.5, 0.1268], ["C", 0.0, 0.8333, 0.1268], ["C", 0.0, 0.3333, 0.1268], ["Si", 0.1667, 0.6667, 0.1691], ["Si", 0.3333, 0.0, 0.1691], ["Si", 0.1667, 0.1667, 0.1691], ["Si", 0.3333, 0.5, 0.1691], ["Si", 0.5, 0.8333, 0.1691], ["Si", 0.5, 0.3333, 0.1691], ["Si", 0.6667, 0.6667, 0.1691], ["Si", 0.8333, 0.0, 0.1691], ["Si", 0.6667, 0.1667, 0.1691], ["Si", 0.8333, 0.5, 0.1691], ["Si", 0.0, 0.8333, 0.1691], ["Si", 0.0, 0.3333, 0.1691], ["C", 1.0, 0.5, 0.183], ["C", 0.1667, 0.8333, 0.183], ["C", 0.0, 0.0, 0.183], ["C", 0.1667, 0.3333, 0.183], ["C", 0.3333, 0.6667, 0.183], ["C", 0.3333, 0.1667, 0.183], ["C", 0.5, 0.5, 0.183], ["C", 0.6667, 0.8333, 0.183], ["C", 0.5, 1.0, 0.183], ["C", 0.6667, 0.3333, 0.183], ["C", 0.8333, 0.6667, 0.183], ["C", 0.8333, 0.1667, 0.183], ["Si", 1.0, 0.5, 0.2254], ["Si", 0.1667, 0.8333, 0.2254], ["Si", 0.0, 0.0, 0.2254], ["Si", 0.1667, 0.3333, 0.2254], ["Si", 0.3333, 0.6667, 0.2254], ["Si", 0.3333, 0.1667, 0.2254], ["Si", 0.5, 0.5, 0.2254], ["Si", 0.6667, 0.8333, 0.2254], ["Si", 0.5, 1.0, 0.2254], ["Si", 0.6667, 0.3333, 0.2254], ["Si", 0.8333, 0.6667, 0.2254], ["Si", 0.8333, 0.1667, 0.2254], ["C", 0.1667, 0.6667, 0.2396], ["C", 0.3333, 0.0, 0.2396], ["C", 0.1667, 0.1667, 0.2396], ["C", 0.3333, 0.5, 0.2396], ["C", 0.5, 0.8333, 0.2396], ["C", 0.5, 0.3333, 0.2396], ["C", 0.6667, 0.6667, 0.2396], ["C", 0.8333, 0.0, 0.2396], ["C", 0.6667, 0.1667, 0.2396], ["C", 0.8333, 0.5, 0.2396], ["C", 0.0, 0.8333, 0.2396], ["C", 0.0, 0.3333, 0.2396], ["H", 0.1667, 0.6667, 0.2635], ["H", 0.3333, 0.0, 0.2635], ["H", 0.1667, 0.1667, 0.2635], ["H", 0.3333, 0.5, 0.2635], ["H", 0.5, 0.8333, 0.2635], ["H", 0.5, 0.3333, 0.2635], ["H", 0.6667, 0.6667, 0.2635], ["H", 0.8333, 0.0, 0.2635], ["H", 0.6667, 0.1667, 0.2635], ["H", 0.8333, 0.5, 0.2635], ["H", 0.0, 0.8333, 0.2635], ["H", 0.0, 0.3333, 0.2635], ["Zr", 0.1273, 0.0344, 0.7461], ["O", 0.2866, 0.1755, 0.7196], ["Y", 0.3271, 0.8761, 0.7422], ["O", 0.5768, 0.7561, 0.9057], ["O", 0.6822, 0.3721, 0.7106], ["O", 0.6793, 0.3101, 0.8898], ["Y", 0.8382, 0.0036, 0.677], ["O", 0.2118, 0.433, 0.9102], ["O", 0.4968, 0.0138, 0.7129], ["O", 0.775, 0.6499, 0.8878], ["Y", 0.4997, 0.3161, 0.7429], ["Zr", 0.6772, 0.1487, 0.865], ["O", 0.8353, 0.5335, 0.8369], ["O", 0.8371, 0.1714, 0.9629], ["Y", 0.6651, 0.641, 0.9324], ["Y", 0.0263, 0.8355, 0.681], ["O", 0.8336, 0.6725, 0.6499], ["O", 0.1582, 0.8013, 0.9635], ["O", 0.6087, 0.8067, 0.7114], ["Zr", 0.1495, 0.517, 0.6808], ["O", 0.4622, 0.4321, 0.8983], ["Y", 0.715, 0.8312, 0.8671], ["O", 0.6605, 0.3372, 0.9633], ["Y", 0.8475, 0.7145, 0.8036], ["O", 0.717, 0.4331, 0.7723], ["O", 0.673, 0.3544, 0.6507], ["Y", 0.9619, 0.1033, 0.8075], ["O", 0.019, 0.992, 0.9631], ["O", 0.112, 0.1926, 0.7708], ["O", 0.9942, 0.4823, 0.9634], ["Y", 0.7563, 0.9323, 0.7472], ["O", 0.9227, 0.9124, 0.7766], ["O", 0.208, 0.4051, 0.7111], ["O", 0.9786, 0.5164, 0.9026], ["O", 0.5565, 0.9321, 0.8563], ["O", 0.3272, 0.0712, 0.772], ["O", 0.1921, 0.1476, 0.9095], ["Zr", 0.1471, 0.6092, 0.8013], ["O", 0.1054, 0.8454, 0.892], ["O", 0.8265, 0.169, 0.6507], ["Y", 0.4318, 0.6058, 0.7333], ["O", 0.349, 0.845, 0.9121], ["O", 0.3191, 0.6529, 0.65], ["O", 0.6575, 0.8391, 0.6504], ["O", 0.3319, 0.1686, 0.6501], ["O", 0.5198, 0.0241, 0.6501], ["Y", 0.1734, 0.6064, 0.9335], ["O", 0.9085, 0.9866, 0.8929], ["O", 0.5836, 0.2245, 0.8317], ["O", 0.5038, 0.4716, 0.709], ["O", 0.0112, 0.4163, 0.7844], ["Zr", 0.9582, 0.6401, 0.874], ["O", 0.0035, 0.5024, 0.6505], ["Y", 0.3557, 0.1808, 0.8154], ["Zr", 0.0888, 0.0134, 0.8707], ["O", 0.3334, 0.1788, 0.9623], ["O", 0.1567, 0.3133, 0.9633], ["O", 0.7026, 0.0818, 0.9098], ["Y", 0.0088, 0.2927, 0.7405], ["O", 0.8324, 0.6667, 0.7069], ["O", 0.8194, 0.1362, 0.7133], ["Y", 0.2446, 0.978, 0.9352], ["O", 0.6671, 0.8379, 0.9618], ["Y", 0.798, 0.3261, 0.9327], ["Zr", 0.5496, 0.897, 0.932], ["Zr", 0.6774, 0.5175, 0.6791], ["O", 0.6016, 0.7295, 0.7729], ["O", 0.3189, 0.6948, 0.7742], ["O", 0.2845, 0.0303, 0.8514], ["O", 0.5048, 0.4932, 0.6507], ["Y", 0.2726, 0.4048, 0.8645], ["O", 0.8253, 0.663, 0.9627], ["O", 0.2953, 0.5613, 0.8296], ["O", 0.1323, 0.688, 0.8438], ["O", 0.9327, 0.8933, 0.8386], ["O", 0.4205, 0.4387, 0.7711], ["O", 0.0255, 0.6857, 0.7828], ["O", 0.4316, 0.3982, 0.8329], ["Y", 0.324, 0.859, 0.8639], ["O", 0.9969, 0.4668, 0.7149], ["O", 0.298, 0.6941, 0.709], ["O", 0.8083, 0.1271, 0.7774], ["Y", 0.6738, 0.1937, 0.6848], ["O", 0.0035, 0.994, 0.6507], ["Zr", 0.4674, 0.5816, 0.8036], ["Y", 0.9675, 0.112, 0.9342], ["Y", 0.3104, 0.3093, 0.6797], ["O", 0.357, 0.6796, 0.9628], ["O", 0.1726, 0.8261, 0.6507], ["Y", 0.6194, 0.4427, 0.8614], ["O", 0.485, 0.4889, 0.9626], ["O", 0.4899, 0.0004, 0.9628], ["O", 0.6452, 0.6631, 0.8314], ["O", 0.847, 0.2022, 0.8401], ["O", 0.1242, 0.8488, 0.7273], ["O", 0.1635, 0.3515, 0.6513], ["Y", 0.8969, 0.5642, 0.7391], ["Y", 0.4706, 0.838, 0.6775], ["O", 0.9684, 0.9908, 0.7155], ["Zr", 0.3232, 0.3447, 0.9337], ["Y", 0.7809, 0.306, 0.8006], ["O", 0.1476, 0.1893, 0.8423]]}, "definitions": "The barrier for holes is the channel's valence edge less the insulator's, and that for electrons is the insulator's conduction edge less the channel's. By our own rule, the glass's valence edge passes over one filled level for every 20 anions, which in oxides usually puts it 0.2 to 0.7 eV under the highest, and with nitrogen can put it further. Its conduction edge passes over up to as many empty levels that are spread over fewer than ten atoms.", "notes_on_the_results": {"caveats": ["Half or more of this design's stacks partly crystallised, so its mean barriers aren't those of a wholly amorphous insulator."]}, "run_times": ["r²SCAN and HSE06 on the channel's crystal (8 atoms): 8 s on 16 vCPUs (Intel Xeon).", "melt, quench and vibrations of the glass with PET-MAD, 6 runs (98 atoms): 1,967 to 2,085 s each on 4 vCPUs (AMD EPYC).", "r²SCAN relaxation of the glass in the DFT code, 6 runs (98 atoms): 103 to 769 s each on 16 vCPUs (AMD EPYC, Intel Xeon).", "levels of the glass in the DFT code, once with HSE06 and twice with dielectric-dependent PBE0, 6 runs (98 atoms): 238 to 758 s each on 16 vCPUs (AMD EPYC, Intel Xeon).", "melt and quench of the insulator on the channel with PET-MAD, 10 runs (270 atoms): 672 to 1,290 s each on 16 vCPUs (AMD EPYC, Intel Xeon).", "r²SCAN relaxation of the stack in the DFT code, 10 runs (366 atoms): 202 to 340 s each on 16 vCPUs (Intel Xeon)."]}